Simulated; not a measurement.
{"formula": "BaSnP2", "space_group": "C2/c", "property": "relaxed structure and formation energy", "method": {"name": "r²SCAN+rVV10", "program": "dft"}, "notes": ["A learned potential took the relaxation's first steps, and DFT finished it. No distortion of lower symmetry was looked for, except any that an order of spins or orbitals brings, so the crystal may be unstable against one.", "The values with spin–orbit coupling rest on a further run, with no atom moved. All the others leave it out.", "The hull is built from a list of measured and predicted phases of these elements, in the same method. Most of those were relaxed by a learned potential and then loosely by DFT, which in a few left the potential's cell as it was.", "A label such as Ba1 counts that element's sites, in the structure's order.", "The formation energy is relative to bcc Ba, grey Sn and black P (measured enthalpies usually start from red P or else from white P, which lies higher).", "The gap in r²SCAN+rVV10 is typically 20 to 30% too narrow, by our tests."], "values": {"formation_energy_eV_per_atom": -0.752, "energy_above_hull_meV_per_atom": 21, "cohesive_energy_eV_per_atom": 3.95, "band_gap_eV": 1.24, "gap_is_direct": true, "least_direct_gap_eV": 1.24, "density_g_per_cm3": 4.57, "volume_Å3_per_atom": 28.9, "magnetic_order": "none", "formation_energy_with_spin_orbit_eV_per_atom": -0.75, "band_gap_with_spin_orbit_eV": 1.22, "least_direct_gap_with_spin_orbit_eV": 1.22, "dimensions_of_bonding": 3, "is_polar": false, "nearest_neighbours_Å": {"Sn–P": 2.5, "Ba–P": 3.15}, "neighbours": {"Ba1": "7 P at 3.15 to 3.56 Å", "Ba2": "7 P at 3.23 to 3.56 Å", "Sn1 and Sn2": "4 P at 2.50 to 2.54 Å [SnP₄ tetrahedron, angles 101 to 118°]", "P1, P2 and P5": "2 Sn at 2.50 to 2.54 Å (99 to 105° apart) and 4 Ba at 3.22 to 3.52 Å", "P3 and P4": "2 Sn at 2.50 to 2.52 Å (103 to 104° apart) and 3 Ba at 3.15 to 3.56 Å"}, "shortest_distances_of_other_pairs_Å": {"Ba–Sn": 3.75, "Sn–Sn": 3.86, "Ba–Ba": 3.96}, "lowest_mixture_of_other_formulas": [{"formula": "Ba3Sn2P4", "space_group": "P2_1/c", "share_of_atoms": 0.45, "formation_energy_eV_per_atom": -0.964, "structure_is_from": "the Materials Project"}, {"formula": "BaP3", "space_group": "C2/m", "share_of_atoms": 0.4, "formation_energy_eV_per_atom": -0.849, "structure_is_from": "the Materials Project"}, {"formula": "Sn", "share_of_atoms": 0.15}], "energy_above_that_mixture_meV_per_atom": 21}, "structure": {"cell": {"a": 11.195, "b": 11.154, "c": 15.072, "beta": 100.62}, "sites": [["Ba", "8f", 0.0204, 0.1735, 0.3908], ["Ba", "8f", 0.2053, 0.4523, 0.1196], ["Sn", "8f", 0.1019, 0.1866, 0.6552], ["Sn", "8f", 0.1454, 0.4364, 0.8418], ["P", "4e", 0, 0.4152, 0.25], ["P", "4e", 0, 0.9491, 0.25], ["P", "8f", 0.0291, 0.3324, 0.9461], ["P", "8f", 0.1875, 0.0434, 0.5538], ["P", "8f", 0.2344, 0.1943, 0.2478]], "relaxed_in": "r²SCAN+rVV10", "before_relaxation": {"source": "a calculated one from the Alexandria database", "space_group": "C2/c", "cell": {"a": 11.358, "b": 11.285, "c": 15.19, "beta": 100.57}, "sites": [["Ba", "8f", 0.0163, 0.1699, 0.3916], ["Ba", "8f", 0.2035, 0.4553, 0.1204], ["Sn", "8f", 0.1024, 0.1868, 0.6552], ["Sn", "8f", 0.1442, 0.4364, 0.8422], ["P", "4e", 0, 0.4139, 0.25], ["P", "4e", 0, 0.9481, 0.25], ["P", "8f", 0.0234, 0.3369, 0.946], ["P", "8f", 0.1847, 0.0395, 0.5542], ["P", "8f", 0.2349, 0.195, 0.2468]]}}, "notes_on_the_results": {"notes": ["Through its 7 P, Ba1 shares faces with 3 Ba, edges with 3 Ba and 3 Sn, and corners with 2 Ba and 8 Sn. Through its 7 P, Ba2 shares faces with 2 Ba, edges with 3 Ba and 5 Sn, and corners with 6 Ba and 4 Sn. Through its 4 P, each Sn shares edges with 4 Ba, and corners with 6 Ba and 4 Sn (Sn–P–Sn 99 to 105°).", "Another structure of this formula, one built by analogy in space group I-42d, lies 45 meV per atom above the crystal.", "No moments survive from a start with parallel spins.", "The band gap is direct, at Γ. The valence bands are as high at a point near k = (0.12, 0.13, −0.04), to within 0.01 eV. Here k is in the reciprocal axes of the conventional cell."], "on_the_method": {"known_error": "On compounds with a large volume per atom in our tests, it missed measured formation enthalpies by 0.06 eV per atom and volumes by 1.7% on average. Its competing phases and elements may have used any of our builds. Put on one zero, their energies agreed within 0.13 meV per atom in nine of ten, but about one magnetic run in fifty ended in another state."}}, "run_times": {"relaxation_and_ground_state": ["The learned potential PET-MAD, first guess at the structure, which DFT may not use (32 atoms): 14 s on 4 vCPUs (Intel Xeon).", "r²SCAN+rVV10 single point, 2 runs (32 atoms): 18 s (12 k-points, spin-polarised) and 24 s (48 k-points) on 16 vCPUs (Intel Xeon).", "r²SCAN+rVV10 single point (32 atoms, 9 k-points): 28 s on 4 vCPUs (Intel Xeon).", "r²SCAN+rVV10 relaxation (32 atoms, 12 k-points, 6 steps): 10 s on 16 vCPUs (AMD EPYC).", "r²SCAN+rVV10 single point with band energies, 5 runs (32 atoms, 12 k-points): from 8 s (bands at 15 k-points) to 28 s (bands at 42 k-points) on 16 vCPUs, summing to 83 s.", "r²SCAN+rVV10+SOC single point with band energies (32 atoms, 9 k-points, bands at 9 k-points): 44 s on 16 vCPUs (Intel Xeon).", "Together these used 51 vCPU-minutes."]}}